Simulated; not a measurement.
{"formula": "BaHfOS2", "space_group": "P4/mmm", "property": "Bader charges", "method": {"name": "r²SCAN, with Bader's analysis of the density", "program": "our DFT code", "known_error": "In our tests on over 100 crystals, our DFT code's and VASP's mean charges of an element differed by 0.01 e in the median, and by about 0.3 e at most, in perchlorates, where our DFT code's match a calculation with all the electrons."}, "notes": ["A Bader charge is not an oxidation state: in a salt it's usually smaller, and in an alloy it also counts how the atoms share the space.", "Our own script averages the atoms' charges, and gives any maximum of the density on a bond between two like atoms of a non-metal or metalloid to those atoms.", "The values leave out spin–orbit coupling.", "The remaining notes are on the crystal's structure and ground state.", "The gap in r²SCAN is typically 20 to 30% too narrow, by our tests."], "structure": {"cell": {"a": 5.128, "c": 4.062}, "sites": [["Ba", "1a", 0, 0, 0], ["Hf", "1d", 0.5, 0.5, 0.5], ["O", "1c", 0.5, 0.5, 0], ["S", "2e", 0, 0.5, 0.5]], "relaxed_in": "r²SCAN", "starting_structure": "a calculated one from the Alexandria database"}, "values": {"mean_charges_e": {"Ba": 1.53, "Hf": 2.46, "O": -1.34, "S": -1.32}, "mean_basin_volumes_Å3": {"Ba": 25.2, "Hf": 11.4, "O": 15.8, "S": 27.2}}, "ground_state": {"method": "r²SCAN", "program": "our DFT code", "energy_above_hull_meV_per_atom": 89, "magnetic_order": "none"}, "run_times": {"this_property": ["Our DFT code, r²SCAN single point with Bader charges (5 atoms, 350 k-points): 7 s on 4 vCPUs (AMD EPYC)."]}}